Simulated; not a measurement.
{"material": "amorphous Al₆₇Ba₃₃ oxide", "nominal_atomic_percent": {"Al": 28.69, "Ba": 14.13, "O": 57.17}, "how_its_cells_were_made": "The learned potential PET-MAD-S 1.6 cooled 6 melts of about 99 atoms (starting temperature 3600 to 4300 K) at 80 to 95 K/ps, with its pressure corrected to DFT's, to 45% of their starting temperature, and then to 300 K in a few ps. VASP, in r²SCAN+rVV10 without spin, then relaxed each glass's atoms and volume at 0 K. Springs kept the hot anions from pairing. So fast a quench leaves more disorder than a real glass has, and the composition may really crystallise or unmix.", "cell": "Number 2 of 6. One cell's values scatter about the glass's.", "atoms_in_the_cell": {"Al": 28, "Ba": 14, "O": 56}, "structure": {"method": "A learned potential's quench, last relaxed in r²SCAN+rVV10 by our DFT code.", "cubic_cell_side_angstrom": 11.515, "positions_angstrom": {"Al": [[6.64, 3.2, 9.11], [10.51, 7.18, 9.74], [9.62, 7.26, 6.84], [1.64, 7.18, 11.22], [6.46, 0.86, 10.87], [6.52, 8.79, 6.36], [1.74, 2.28, 6.6], [9.18, 1.68, 1.09], [0.04, 7.58, 2.53], [11.47, 0.97, 3.04], [9.37, 8.77, 0.73], [6.23, 9.78, 0.86], [3.92, 6.56, 6.52], [2.11, 10.0, 9.56], [11.4, 9.46, 7.67], [10.74, 0.7, 6.2], [10.67, 5.4, 4.32], [2.28, 3.01, 2.27], [8.55, 3.83, 3.08], [4.13, 3.57, 7.31], [6.09, 10.84, 3.91], [4.06, 8.05, 10.95], [2.28, 4.75, 4.55], [8.64, 1.29, 4.21], [3.73, 1.79, 4.86], [5.42, 9.84, 9.27], [11.43, 11.32, 0.3], [1.04, 7.34, 5.58]], "Ba": [[9.64, 9.59, 4.46], [5.77, 2.5, 1.99], [3.2, 11.31, 1.44], [6.59, 1.18, 6.68], [9.1, 11.03, 9.45], [2.86, 1.47, 9.75], [7.58, 6.01, 0.71], [11.43, 4.22, 0.77], [9.89, 3.84, 7.03], [3.5, 10.11, 6.34], [3.4, 7.19, 2.71], [6.89, 6.41, 8.63], [6.47, 4.97, 5.27], [3.81, 4.46, 10.36]], "O": [[1.47, 10.03, 7.97], [9.61, 6.16, 5.51], [0.78, 5.58, 5.19], [0.65, 2.51, 2.64], [9.66, 6.37, 8.37], [5.8, 10.86, 2.18], [7.62, 1.09, 0.63], [6.36, 10.57, 10.66], [10.92, 5.95, 2.71], [10.14, 8.53, 2.28], [10.11, 10.18, 0.04], [7.25, 1.55, 9.44], [2.43, 3.01, 0.51], [9.19, 1.49, 5.88], [7.71, 11.34, 4.37], [3.35, 6.55, 0.03], [0.63, 11.34, 1.89], [4.89, 1.39, 11.36], [2.82, 0.96, 6.21], [10.52, 1.34, 0.0], [0.45, 6.32, 10.32], [4.93, 0.42, 4.67], [11.37, 0.24, 4.64], [2.49, 3.23, 7.88], [10.68, 8.79, 9.08], [9.85, 3.88, 4.24], [2.2, 3.13, 5.14], [6.13, 10.0, 7.67], [5.29, 8.14, 9.74], [5.02, 2.72, 8.57], [11.19, 8.12, 6.48], [7.42, 3.89, 7.68], [10.37, 10.76, 7.1], [7.3, 5.07, 2.92], [2.43, 8.51, 10.37], [9.67, 1.11, 2.74], [5.48, 7.39, 6.59], [8.18, 8.25, 6.65], [8.99, 3.44, 1.41], [6.44, 4.43, 10.38], [4.34, 5.29, 7.67], [1.25, 7.64, 1.3], [0.99, 8.03, 3.98], [7.62, 8.78, 0.99], [5.94, 9.35, 4.81], [2.42, 4.7, 2.8], [1.31, 11.08, 10.71], [3.8, 10.54, 9.27], [0.13, 1.89, 7.08], [7.53, 2.58, 3.86], [2.51, 7.59, 6.48], [3.47, 1.96, 3.07], [3.71, 5.71, 4.97], [9.49, 7.33, 11.16], [4.8, 2.97, 5.78], [4.65, 8.91, 0.83]]}}, "density": {"method": "The volume that VASP's r²SCAN+rVV10 gave after the learned potential's quench.", "known_error": "It was 4% from the measured density (root mean square) in 45 oxide glasses and dense films.", "g_per_cm3": 3.89}, "thermal_conductivity": {"method": "Calculated by the harmonic theory of Allen and Feldman, in r²SCAN+rVV10 without spin, by our plane-wave PAW DFT code. That relaxed the cell's atoms again at its volume, to 0.003 eV/Å, and found its force constants by perturbation theory, at 500 eV and Γ. They were interpolated to 4×4×4 wavevectors, with the long-ranged forces of the Born charges. A mode's diffusivity sums its couplings to the others by the heat flux, and we gave that sum's delta function a Gaussian's standard deviation of 1.2 meV, which is four spacings of the lower half of the modes. The modes have Bose–Einstein statistics, and the structure is frozen at every temperature. Anharmonicity, the long free paths of sound waves, any electrons' heat and a film's interfaces are left out.", "known_error": "It usually reads low, and it failed its check on films. For about 55 bulk oxide glasses at room temperature, it gave a median 0.8 of the measured value, and 0.65 to 1.1 for eight in ten. About a quarter of those were measured as diffusivities, which we multiplied by our own heat capacities. For 19 oxide and nitride films the median was 0.8 too, but that range was 0.5 to 1.6, and it predicted the changes between one laboratory's films no better than assuming none. In–Zn and In–Ga–Zn oxides read 0.45 to 0.75, and no oxide of Hf or Zr could be checked. Other temperatures are nearly unchecked, and the cold values can be much lower still, as Si₃N₄'s was at 100 K.", "cautions": ["Some of these results are doubtful; see the notes after them."], "at_300_k_w_per_m_k": 0.688, "along_x_y_and_z_at_300_k_w_per_m_k": [0.771, 0.612, 0.682], "by_temperature_w_per_m_k": {"100 K": 0.339, "150 K": 0.475, "200 K": 0.571, "250 K": 0.639, "300 K": 0.688, "400 K": 0.751, "500 K": 0.787, "600 K": 0.809}, "notes_on_the_results": {"cautions": ["In this cell, some interpolated modes away from Γ are imaginary, and are left out."]}}, "dielectric_response": {"method": "Perturbation theory in r²SCAN+rVV10 by our DFT code, on a shifted 2×2×2 mesh, with the ions' part from the harmonic modes at Γ. One soft mode can dominate that part in a cell.", "known_error": "These weren't themselves checked against measurements. In 356 oxide cells both constants were a median 2% above those of a method in VASP, whose static constant erred by about 25% against measured oxides. That one was 1.6 to 1.8 times too high for five of nine films with much La or Zr, and only 0.4 to 0.6 of the four highest measured constants, those of Nb₂O₅, SrTa₂O₆, LaLuO₃ and a bismuth borate.", "electronic_dielectric_constant": 2.84, "static_dielectric_constant": 11.2, "mean_born_charges_e": {"Al": 2.51, "Ba": 2.59, "O": -1.9}}, "run_times": ["r²SCAN+rVV10 relaxation, perturbation theory with a field and Allen–Feldman sums in our DFT code (98 atoms): 453 s on 16 vCPUs (AMD EPYC)."]}